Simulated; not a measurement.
{"formula": "Ag7TaS6", "space_group": "Pc", "property": "point defect", "of": {"defect": "P on S's site", "site": ["S", "2a", 0.8188, 0.273, 0.0325]}, "method": {"name": "r²SCAN supercell at one k-point, searched from several starting structures in PBEsol, corrected for its size, and set against HSE06's band edges", "program": "VASP 6.6.1, with our DFT code for the band edges and the permittivity, and pydefect 0.10.1 for the correction", "known_error": "Twenty-four acceptors' levels were 0.26 eV from measured ones on average, and mostly too deep; formation energies were 0.5 eV off for Schottky and Frenkel pairs, nearly all in halides, and a like calculation of neutral oxygen vacancies was 0.8 eV off."}, "notes": ["Charges from +3 to −1 were calculated, in a supercell of 56 atoms whose images lie 10.6 Å apart. There, at one mean-value k-point, away from Γ, VASP relaxed 17 defect structures with PBEsol, and then, with r²SCAN, the best at each charge that the defect held. A relaxation stops, often at its first step in the second functional, once it is predicted to gain under 4 meV more in the first or 8 meV in the second, and that gain is counted. One that runs out of steps may have up to 50 meV left. The size correction (after Kumagai and Oba) uses a static permittivity taken as 12.2 to 17.5 by axis. In our DFT code's perturbation theory with r²SCAN a polar vibration is too near zero in frequency to fix the permittivity, and that vibration is taken as real and very soft. Of three sites it is on the one that is lowest at a charge of −1, by 0.42 and 0.53 eV in PBEsol. Its other charges were started only there, and on another site its levels may differ. Of the six sites that S has, only three were calculated.", "Each charge's spin was chosen at a k-point that splits degenerate levels, and in PBEsol unless another came close there, so a higher one may be the true one. Only the nearest neighbours are listed, so longer bonds may be left out.", "The remaining notes are on the crystal's structure and ground state.", "r²SCAN puts Cu's and Ag's filled d levels too high, so such a compound's gap is typically 0.6 to 1.1 eV too narrow, and can close."], "caution": "Some of these results are doubtful; see the notes after them.", "structure": {"cell": {"a": 7.75, "b": 7.264, "c": 13.249, "beta": 126.58}, "sites": [["Ag", "2a", 0, 0.0147, 0], ["Ag", "2a", 0.0302, 0.4277, 0.9606], ["Ag", "2a", 0.2802, 0.4695, 0.7588], ["Ag", "2a", 0.4436, 0.1406, 0.9361], ["Ag", "2a", 0.6183, 0.2134, 0.7972], ["Ag", "2a", 0.8293, 0.344, 0.5662], ["Ag", "2a", 0.9599, 0.0347, 0.1987], ["Ta", "2a", 0.5727, 0.2479, 0.2615], ["S", "2a", 0.4624, 0.2341, 0.3892], ["S", "2a", 0.4212, 0.0115, 0.1198], ["S", "2a", 0.443, 0.4931, 0.6381], ["S", "2a", 0.8188, 0.273, 0.0325], ["S", "2a", 0.9391, 0.2471, 0.3629], ["S", "2a", 1.0669, 0.2691, 0.7964]], "relaxed_in": "r²SCAN", "starting_structure": "a measured one from the Crystallography Open Database"}, "values": {"stable_charges": null, "transition_levels": null, "formation_energy_with_fermi_level_at_valence_band_top_eV": null, "formation_energy_with_fermi_level_in_mid_gap_eV": null}, "ground_state": {"method": "r²SCAN", "program": "our DFT code", "energy_above_hull_meV_per_atom": 8, "magnetic_order": "none"}, "notes_on_the_results": {"notes": ["The band edges are HSE06's, by our DFT code, 1.7 eV apart. Aligned by the mean electrostatic potential, HSE06's valence-band top lies 0.45 eV below r²SCAN's, and its conduction-band bottom 0.15 eV above r²SCAN's, whose gap is 1.09 eV with the supercell's settings. These values leave out spin–orbit coupling, which hardly changes the ground state's gap. Unless it is said below, a deep level stays put while those edges move, so its depth changes by that edge's shift.", "The defect's levels aren't settled, since at a charge of +3 the whole cell rearranged. Started from the same rearrangement, the perfect supercell gains nothing that matters in PBEsol, so the rearrangement is the defect's own, and reaches too far for this cell.", "The study goes on without counting those runs of the defect, so none of the numbers below is settled. As the Fermi level rises through the gap, the defect's charge goes from +1 to −1. (+1/−1) lies 0.38 eV above the valence-band top and 1.31 eV below the conduction-band bottom. It takes more than one electron at once, but there the charge 0 lies 0.00 eV higher, so near that a negative U isn't shown. At a charge of +1 the hole has a wide orbital made of the band's own states, so that hole's energy is counted from the valence-band top, and moves with it from r²SCAN to HSE06. But one of the defect's orbitals is on the border between those that move with their band edge and those that don't, which leaves its donor level (between 1.31 and 1.69 eV below the conduction-band bottom), its acceptor level (between 0.38 and 0.82 eV above the valence-band top) and its deepest level (between 0.38 and 0.82 eV from the nearer band edge) unsettled.", "At a charge of −1, it has 6 Ag at 2.43 to 2.53 Å, where S had 6 Ag at 2.48 to 2.81 Å. At a charge of +1, with two unpaired electrons, it has 6 Ag at 2.45 to 2.54 Å, where S had 6 Ag at 2.48 to 2.81 Å.", "Formation energy, not settled: 1.72 eV with the Fermi level in mid-gap (1.80 eV at the valence-band top and 0.88 eV at the conduction-band bottom), under the conditions of growth that favour the defect most, with chemical potentials, counted from the elements at 0 K, of −0.80 eV for P and −0.37 eV for S, in equilibrium with elemental Ag, solid Ag₂S from the Materials Project and solid Ag₇PS₆ from the Materials Project. These energies put the crystal 8 meV per atom above its competing phases of other formulas, which is within the functional's error, so it is taken as level with them, which narrows the chemical potentials' range or fixes them.", "At a charge of 0 the defect can capture an electron from the conduction-band bottom, which frees 1.31 eV. Its luminescence isn't settled, since its level (0/−1) turns on whether one of its orbitals moves with a band edge, which is in doubt, so these numbers are only for information. The atoms then move, by 5.9 amu^½ Å in mass-weighted distance, and give 0.18 eV to phonons, so the emission peaks at 1.14 eV. Of that relaxation, 0.07 eV is the correction for the cell's size, mostly for the ions' polarisation beyond it. The motion and its forces are only those within the cell. By the forces that set off that motion, the phonons' mean energy is 20 meV, and so the Huang–Rhys factor is 8.9. That makes the band 0.14 eV wide at half its height in the cold, and 0.23 eV at 300 K. The two states' parabolas cross 1.8 eV up, which is the classical barrier to capture without light. Any error in HSE06's gap passes into these energies. This capture is at the level (0/−1), 0.38 eV above the valence-band top and 1.31 eV below the conduction-band bottom. That isn't among the levels above, since the state at a charge of 0 misses being stable by 0.00 eV where it comes nearest. In that state, with one unpaired electron and 31% of the atoms' spin on one P and one Ag, it has 6 Ag at 2.43 to 2.57 Å, where S had 6 Ag at 2.48 to 2.81 Å.", "At a charge of +3 at least one starting structure didn't settle, or rearranged the whole cell, and is left out.", "These further numbers aren't settled. Another state at a charge of +3 isn't counted, since the whole cell rearranged. If it is counted, then by r²SCAN's own states, at +3, +2, +1, 0 and −1, the uncounted state at a charge of +3 misses being stable by 0.80 eV. A carrier in a wide orbital is counted from its band edge there, and moves with it from r²SCAN to HSE06. The energy of so spread a hole depends on the cell. At its one k-point, the perfect crystal's highest filled level lies 0.14 eV below the valence-band top.", "The remaining notes are on the crystal's structure and ground state.", "The crystal's relaxation moved far from the starting structure.", "Learned potentials relaxed some other structures of this formula and put them higher, and DFT didn't calculate them, so one may still be lower."]}, "run_times": {"this_property": ["Our DFT code, r²SCAN single point (28 atoms, 18 k-points): 32 s on 4 vCPUs (AMD EPYC).", "Our DFT code, HSE06 single point with band energies (28 atoms, 24 k-points, bands at 3 k-points): 7.0 min on 32 vCPUs (AMD EPYC).", "Our DFT code, r²SCAN single point with band energies (28 atoms, 32 k-points, bands at 4 k-points): 16 s on 16 vCPUs (AMD EPYC).", "Our DFT code, r²SCAN DFPT Γ-point phonons, permittivity and Born charges with their ground state (28 atoms, 36 k-points, further k-points of its own for the field's response): 8.7 min on 16 vCPUs (AMD EPYC).", "Our DFT code, r²SCAN DFPT Γ-point phonons with their ground state (28 atoms, 150 k-points): 22 min on 16 vCPUs (AMD EPYC).", "pydefect, finite-size charge corrections, 21 runs: 1 to 4 s each on 4 vCPUs (AMD EPYC), summing to 56 s.", "Its runs, timed or not, include those on the perfect crystal, and any on an element, but not those behind its hull of competing phases."]}}